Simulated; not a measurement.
{"formula": "Ag2HgGeS4", "space_group": "Pc", "property": "surface energy and band edges", "of": {"face": "(0 1 0)", "termination": "2 S, with AgHg at 0.11 Å beneath it as cut"}, "method": {"name": "r²SCAN on a slab, with HSE06 for the band edges that are marked so", "program": "dft", "known_error": "In our tests on ten faces, ionisation energies were on average 0.4 eV off in HSE06 and 0.8 in r²SCAN, and up to 1.1 and 1.7 too low (MgO), and seven faces' affinities 0.3 and 0.4 eV off on average, and up to 0.9 and 1.2; the surface energy is untested."}, "notes": ["The cut breaks 3.7 Ag–S (2.57 Å) and 3.7 Hg–S (2.61 Å) bonds per nm², for the two new faces together.", "The slab is bare and stoichiometric. A learned potential (PET-OMat) chose its cut and starting positions, from which r²SCAN relaxed it, with its middle held. A reconstruction may have been missed.", "The values leave out spin–orbit coupling.", "The remaining notes are on the crystal's structure and ground state.", "r²SCAN puts Cu's and Ag's filled d levels too high, so such a compound's gap is typically 0.6 to 1.1 eV too narrow, and can close."], "values": {"surface_energy_J_per_m2": 0.19, "ionisation_energy_eV": 5.95, "electron_affinity_eV": 5.08, "ionisation_energy_hse06_eV": 6.39, "electron_affinity_hse06_eV": 4.85, "gap_at_face_eV": 0.87, "tensile_surface_stress_averaged_over_directions_N_per_m": 0.3, "outer_atoms_move_out_from_slab_middle_A": {"S": {"least": 0.01, "greatest": 0.23}}}, "structure": {"cell": {"a": 6.661, "b": 6.928, "c": 10.405, "beta": 129.46}, "sites": [["Ag", "2a", 0, 0.1512, 0], ["Ag", "2a", 0.2283, 0.317, 0.7537], ["Hg", "2a", 0.7211, 0.3116, 0.2383], ["Ge", "2a", 0.491, 0.1822, 0.4975], ["S", "2a", 0.1596, 0.1835, 0.5001], ["S", "2a", 0.3676, 0.3322, 0.267], ["S", "2a", 0.6081, 0.1179, 0.9922], ["S", "2a", 0.8278, 0.3295, 0.7285]], "relaxed_in": "r²SCAN", "starting_structure": "a calculated one from the Materials Project", "slab": {"atoms": 48, "thickness_A": 20.8, "surface_cell": {"a": 6.66, "b": 8.03, "gamma": 90.3}}}, "ground_state": {"method": "r²SCAN", "program": "dft", "energy_above_hull_meV_per_atom": 0, "magnetic_order": "none"}, "run_times": {"this_property": ["The learned potential PET-OMat, first guess at the structure, which DFT may not use (16 atoms): 11 s on 4 vCPUs (AMD EPYC).", "The learned potential PET-OMat, screening and relaxations of candidate slabs, 4 runs (at most 128 atoms): from 89 s (1 face) to 11 min (16 faces) on 16 vCPUs (AMD EPYC), summing to 17 min.", "r²SCAN relaxation in a fixed cell, 4 runs (cell with vacuum): from 47 s (32 atoms, 12 k-points, 6 steps) to 4.0 min (96 atoms, 6 k-points, 7 steps) on 16 vCPUs (AMD EPYC), summing to 8.9 min.", "r²SCAN single point, 21 runs: from 12 s (16 atoms, 100 k-points) to 13 min (144 atoms, 18 k-points, cell with vacuum) on 16 vCPUs, summing to 54 min.", "r²SCAN single point (32 atoms, 6 k-points, cell with vacuum): 40 s on 4 vCPUs (AMD EPYC).", "r²SCAN single point with band energies, 2 runs (cell with vacuum): 3.1 min (48 atoms, 20 k-points, bands at 20 k-points) and 5.5 min (96 atoms, 9 k-points, bands at 14 k-points) on 16 vCPUs (AMD EPYC).", "r²SCAN single point with band energies (16 atoms, 54 k-points, bands at 1 k-point): 37 s on 4 vCPUs (AMD EPYC).", "HSE06 single point with band energies (16 atoms, 54 k-points, bands at 1 k-point): 39 s on 32 vCPUs (AMD EPYC).", "HSE06 single point (32 atoms, 6 k-points, cell with vacuum): 6.0 min on 16 vCPUs (AMD EPYC).", "Together these used 26 vCPU-hours.", "These runs were for 6 cuts of its faces together."]}}